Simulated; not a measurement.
{"formula": "KNa2Ag2Br5", "space_group": "C2/m", "property": "orbital make-up of the electronic states", "method": {"name": "r²SCAN+rVV10, with Löwdin's projections of the states", "program": "our DFT code", "known_error": "In our tests on 61 crystals, our DFT code and VASP agreed within 0.05 eV on a centre and 1 point on a share nine times in ten, but another choice of orbitals often changes a share by 10 to 60% of itself, and typically moves a centre by 0.1 eV, or by 0.3 for an early metal's d and 0.7 for a metal's p."}, "notes": ["Our DFT code projects the states on free atoms' orbitals, made orthogonal by Löwdin's method, and our own script averages over energy, so counts and shares are approximate.", "A shell's centre is the mean energy of the middle 80% of its filled states, over all its element's atoms, and its marks are the means around their 10% and 90% points. Its count includes its share of the bonds, so a formally empty shell has one too.", "Energies are from the valence-band top, and states are counted down to −12 eV, or −17 for K 3p and Br 4p. A shell may have gaps between its marks, so its centre is a mean and needn't be a level. Weight in a distant band can pull a mark far out, and the centre too.", "The shares of the highest filled and the lowest empty state are means over any states that are degenerate with them. Those within 0.3 eV can differ, since a flatter band nearby can outweigh that state.", "These states are calculated without spin–orbit coupling, which would split Br 4p.", "The remaining notes are on the crystal's structure and ground state.", "r²SCAN+rVV10 puts Cu's and Ag's filled d levels too high, so such a compound's gap is typically 1 to 2 eV too narrow, and can close."], "caution": "Some of these results are doubtful; see the notes after them.", "values": {"filled_shells": {"K 3p": {"electrons_per_atom": 6.0, "centre_eV": -12.53, "lower_mark_eV": -12.7, "upper_mark_eV": -12.5}, "Ag 4d": {"electrons_per_atom": 9.9, "centre_eV": -1.96, "lower_mark_eV": -3.2, "upper_mark_eV": -0.5}, "Br 4p": {"electrons_per_atom": 5.7, "centre_eV": -2.14, "lower_mark_eV": -3.4, "upper_mark_eV": -0.5}}, "shares_within_0.3_eV_of_the_valence_band_top_percent": {"Br 4p": 58, "Ag 4d": 41, "the rest": 2}, "shares_within_0.3_eV_of_the_conduction_band_bottom_percent": {"Br 4p": 6, "the rest": 93}, "shares_of_the_highest_filled_state_percent": {"Br 4p": 61, "Ag 4d": 38}, "shares_of_the_lowest_empty_state_percent": {"Br 4p": 3, "the rest": 97}}, "structure": {"cell": {"a": 13.799, "b": 4.195, "c": 10.4, "beta": 119.04}, "sites": [["K", "2a", 0, 0, 0], ["Na", "4i", 0.4052, 0, 0.6006], ["Ag", "4i", 0.203, 0, 0.7921], ["Br", "2c", 0, 0, 0.5], ["Br", "4i", 0.2078, 0, 0.3124], ["Br", "4i", 0.3857, 0, 0.1119]], "relaxed_in": "r²SCAN+rVV10", "starting_structure": "a calculated one, made by putting other elements into a structure from the Materials Project or the Crystallography Open Database and relaxing it with the learned potential PET-OMat"}, "ground_state": {"method": "r²SCAN+rVV10", "program": "our DFT code", "energy_above_hull_meV_per_atom": 26, "magnetic_order": "none"}, "notes_on_the_results": {"notes": ["The highest energy at which K 3p holds most of the states is −12.42 eV, and the next band begins 8.60 eV above that.", "The rest of the states lies in shells that aren't named, such as most elements' outer s, or in no orbital, as between the atoms. At the conduction-band bottom it is so large that the named shells are a poor description. Most metals' empty p shells aren't projected on, so their neighbours' counts and shares take in part of that weight."]}, "run_times": {"this_property": ["Our DFT code, r²SCAN+rVV10 single point with density of states (10 atoms, 7×7×7 k-mesh, 14×14×14 k-mesh for the density of states): 95 s on 16 vCPUs (Intel Xeon)."]}}